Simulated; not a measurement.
{"property": "migration barrier of a dopant or an impurity", "host": "ZrSiO4", "host_structure": "zircon-type", "guest": "Br", "defect": "interstitial Br", "charge": 1, "unpaired_electrons": 0, "choice_of_charge": "A rough first look in r²SCAN tried the charges +1 and −1. This one was taken as the lowest of those over part of the gap. It needn't be the stable one at a given Fermi level.", "definition": "The highest point of the lowest path that was found on which the guest can travel without end in at least one direction, counted from the defect's lowest form (a form is a relaxed local minimum), at a fixed charge and spin. As for diffusion in equilibrium, the path needn't pass through that form, though a guest that starts there has to get out of it first. The guest may take a host atom's site while that atom stays beside it (within 3.3 Å for the lowest form, unless the path has a lower one, and about 4.7 Å on the way, or 0.3 Å more in the larger cell). It leaves out the energy to form the defect, and any trapping at others.", "method": "Plane-wave PAW DFT in our DFT code, on the host's r²SCAN lattice, with the supercell fixed and all atoms free. Forms were relaxed from many starts and joined by climbing-image elastic bands, in r²SCAN at 420 eV, in 96 sites with one mean-value k-point. The search then went on from its low forms and hops in 324 sites with the Γ point. In all it took 83 relaxations and 46 bands in r²SCAN. r²SCAN's barrier is from single points on the deciding structures, at 520 eV with one mean-value k-point. HSE06's adds to each of those the change from r²SCAN to HSE06 in the 96-site cell, where both relaxed the forms and the bands. HSE06 had no search of its own. The barrier has no spin polarisation. Single points at 420 eV, with the searches' k-points, then tested the lowest form and the highest saddle against r²SCAN's triplet and, if that lay under 2.5 eV above, against a start with opposite spins. Warnings about magnetism can come from those. A charged cell has a uniform background, and no correction, which would nearly cancel in a barrier. There is no zero-point, thermal, spin–orbit or added dispersion term.", "known_errors": "Against measured barriers of interstitials, r²SCAN missed 13 in covalent semiconductors, mostly silicon, by 0.11 eV on average (at worst 0.75 too low); 5 of H, Li and He in TiO₂, SnO₂ and In₂O₃ by 0.42 eV on average (at worst 1.15 too low); and 10 loosely measured ones, most in nitrides, by 0.43 eV on average (at worst 1.15 too low). HSE06 did about as well. None was of a halogen or in HfO₂, ZrO₂ or Al₂O₃, and a measured barrier can include trapping or be along a harder direction. The search can miss a lower form or path. A second one, with other random starts and twice the effort, moved 3 of 97 barriers by over 0.1 eV. VASP, on the same structures, came within 0.02 eV of 18 r²SCAN barriers of closed-shell defects in hosts with a gap, on average, and 0.11 at worst.", "migration_barrier_eV": {"r2SCAN": 0.37, "HSE06": 0.3}, "r2SCAN_barrier_is_for_travel": "along [0 0 1]", "directions": {"about": "These are r²SCAN's as relaxed, and those by extent count from form A. Directions and planes are in the conventional cell, and stand for their equivalents, which together may span more dimensions than one path does. All but the lowest had a lighter search, and so are upper bounds.", "r2SCAN_barriers_by_extent_of_travel_eV": {"along [0 0 1]": 0.37, "in all three dimensions": 1.07}}, "path": {"about": "Structures and energies here are r²SCAN's as relaxed, before the final single points, and energies count from form A. A letter stands for all of a form's copies by symmetry, and a hop may be taken either way. Up to five of the lowest forms are listed, with those on the path. Other atoms than those named may lie well off their sites.", "forms": {"A": {"r2SCAN_energy_eV": 0.0, "is": "Br between the sites. Nearest to the guest are 2 O at 1.98 to 1.99 Å."}, "B": {"r2SCAN_energy_eV": 0.11, "is": "Br between the sites. Nearest to the guest are 2 O at 1.87 to 2.04 Å."}, "C": {"r2SCAN_energy_eV": 0.13, "is": "Br 0.9 Å from a site of O, with a displaced O atom 1.8 Å from it. Nearest to the guest are 1 O at 1.81 Å."}, "D": {"r2SCAN_energy_eV": 0.5, "is": "Br 0.9 Å from a site of O. Nearest to the guest are 1 O at 1.79 Å."}, "E": {"r2SCAN_energy_eV": 0.79, "is": "Br 0.3 Å from a site of O, with a displaced O atom 2.9 Å from it. Nearest to the guest are 1 Si at 2.18 Å, 2 Zr at 2.52 to 2.66 Å and 2 O at 2.68 to 2.69 Å."}}, "hops": [{"hop": 1, "between": ["B", "A"], "largest_moves": "Br by 1.1 Å", "r2SCAN_energies_along_it_eV": [0.11, 0.19, 0.37, 0.09, 0.0], "is_the_highest": true}, {"hop": 2, "between": ["B", "A"], "largest_moves": "Br by 1.1 Å", "r2SCAN_energies_along_it_eV": [0.11, 0.19, 0.13, 0.13, 0.0]}], "a_sequence_of_hops_that_repeats": [1, 2], "at_the_highest_saddle": "Nearest to the guest are 1 O at 1.82 Å."}, "r2SCAN_as_relaxed_by_sites_in_the_supercell_eV": {"96": 0.47, "324": 0.37, "96, for the larger cell's form and saddle": 0.47}, "structures": {"about": "The cells are the host's r²SCAN ones. The atoms are those within 4.5 Å of the guest, in Å from it, as r²SCAN relaxed them. The saddle needn't lie beside the lowest form.", "space_group": "I4_1/amd (141)", "conventional_cell_ang": [[6.624, 0.0, 0.0], [0.0, 6.624, 0.0], [0.0, 0.0, 5.988]], "supercell_ang": [[-9.935, 9.935, 8.982], [9.935, -9.935, 8.982], [9.935, 9.935, -8.982]], "lowest_form": ["Br 0.00 0.00 0.00", "O -0.12 1.98 0.00", "O -0.12 -1.98 0.02", "Si -1.55 1.79 0.88", "Si -1.55 -1.81 -0.87", "O -1.63 -0.59 -1.95", "O -1.63 0.56 1.97", "O 2.31 -0.50 -1.19", "O 2.31 0.47 1.21", "Zr 2.14 1.69 -0.72", "Zr 2.14 -1.71 0.74", "O -2.57 1.67 -0.35", "O -2.57 -1.69 0.37", "O 0.74 1.59 -2.56", "O 0.74 -1.61 2.58", "Zr -1.41 1.64 -2.31", "Zr -1.41 -1.66 2.32", "Si 2.05 -1.69 -2.25", "Si 2.05 1.67 2.27", "O 0.74 -1.66 -3.23", "O 0.74 1.64 3.24", "O 2.09 2.90 1.19", "O 2.08 -2.92 -1.18", "O -1.55 2.98 1.94", "O -1.55 -3.01 -1.92", "O -1.35 3.71 -1.81", "O -1.35 -3.73 1.82", "Zr -1.38 -1.72 -3.79", "Zr -1.38 1.70 3.80", "O 1.99 3.74 -1.16", "O -1.34 0.42 -4.17", "O 1.98 -3.76 1.18", "O -1.34 -0.45 4.18", "Si 1.93 1.63 -3.70", "O 3.19 1.68 -2.66", "Si 1.93 -1.65 3.71", "O 4.15 1.70 -0.35", "O 3.19 -1.70 2.68"], "highest_saddle": ["Br 0.00 0.00 0.00", "O 0.89 1.54 0.40", "O -2.09 -0.39 -1.16", "Zr -2.03 1.06 0.99", "O 0.40 -2.47 -0.16", "Si 2.13 1.13 -0.72", "O -1.91 -1.16 1.31", "O 1.97 -0.16 -1.70", "O 1.68 -1.12 1.96", "Si -1.76 0.92 -2.10", "O -1.77 2.11 -0.98", "O -0.47 0.98 2.74", "Si 1.65 -2.37 0.91", "Zr -1.81 -2.45 -0.62", "Zr 1.75 1.01 2.47", "O -0.45 0.92 -3.07", "O 3.11 0.93 0.51", "O -0.47 -2.31 -2.49", "O 1.94 2.28 -1.80", "Zr 1.66 -2.36 -2.11", "O 2.85 -2.35 -0.19", "O -1.71 3.08 1.34", "Si -1.73 -2.36 2.39", "O 1.73 3.10 2.02", "O -3.95 0.97 0.51", "Zr 1.68 0.99 -3.63", "O -0.47 -2.32 3.42", "O -1.72 -3.59 1.32", "O -2.95 1.00 2.89", "O 0.43 4.26 -0.17", "Si -1.64 0.97 3.88", "O 1.66 -3.57 1.99", "O 1.63 -1.12 -4.00", "O -2.92 1.04 -3.23"]}, "warnings_in_any_run_including_those_set_aside": {"cutoff_below_recommended": "The cutoff of 420 eV is below the recommended 500 eV.", "changed_orbitals": "An atom's p, d or f electrons moved to other orbitals or atoms between two SCF runs.", "barrier_in_doubt": "The path is highest at an end point, so it has no barrier, to the accuracy of force_tolerance.", "neb_end_point": "The last end point is at least 0.112 eV higher than another geometry on the same side of the energy maximum, so the barrier from this end point is underestimated.", "lost_moment": "An atom or the cell lost its initial magnetic moment."}, "run_times": ["a first look at one charge, with several r²SCAN relaxations side by side, in our DFT code (97 atoms): 249 s on 16 vCPUs (AMD EPYC).", "a stretch of the search, which is many r²SCAN relaxations and elastic bands, in our DFT code, 2 runs (97 to 325 atoms): 3,866 to 5,350 s each on 16 vCPUs (AMD EPYC).", "r²SCAN single point, in our DFT code, 2 runs (97 atoms): 17 to 21 s each on 16 vCPUs (AMD EPYC).", "r²SCAN single point, at the higher cutoff and on the finer mesh, in our DFT code, 5 runs (325 atoms): 100 to 136 s each on 16 vCPUs (AMD EPYC).", "relaxations in r²SCAN and then in HSE06, in our DFT code, 3 runs (97 atoms): 90 to 137 s each on 16 vCPUs (AMD EPYC).", "elastic bands in r²SCAN and then in HSE06, with their ends' relaxations, in our DFT code, 2 runs (97 atoms): 390 to 570 s each on 16 vCPUs (AMD EPYC).", "HSE06 single point, in our DFT code (97 atoms): 55 s on 16 vCPUs (AMD EPYC).", "r²SCAN single points that test a closed shell against spin-polarised states, in our DFT code (325 atoms): 315 s on 16 vCPUs (AMD EPYC).", "r²SCAN and HSE06 single points that test a closed shell against spin-polarised states, in our DFT code, 2 runs (97 atoms): 186 to 224 s each on 16 vCPUs (AMD EPYC)."]}